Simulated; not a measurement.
{"formula": "AgAsS2", "space_group": "R-3", "property": "lattice thermal conductivity", "of": {"temperature_K": 300}, "method": {"name": "the phonons' Boltzmann equation with three-phonon, four-phonon and isotope scattering, and wave-like tunnelling between branches, on forces from r²SCAN", "program": "The DFT code, phono3py 4.13 and FourPhonon 1.3, with our own scripts for the force constants", "known_error": "In our test of r²SCAN near 300 K on 7 crystals with such strongly damped phonons, it was typically a factor of 1.4 from the measured value, and mostly too low."}, "notes": ["The conductivity is a mean over directions, for the perfect lattice as it is at 0 K, whether or not that survives to this temperature.", "The force constants were fitted to the forces in 58 randomly displaced supercells, with Born charges found by perturbation theory with r²SCAN.", "The strongest bonds set the cubic forces' share, which says little of a loosely held atom.", "The carriers' medians are weighted by the heat that each mode carries, and that of the free path needn't be the product of the other two. These medians follow whichever modes still carry the heat, so more scattering can raise them.", "Branches are counted from the lowest at each wavevector.", "The phonons' mesh has 375 wavevectors, and a listed mode's share of the heat is that of all its equivalent wavevectors together. The modes nearest Γ also stand for the longer waves that the mesh misses, so their shares, and those of the lowest frequencies, depend on the mesh.", "Tunnelling between branches is in the conductivity, and is left out of the shares of the heat and of the medians.", "An element's sites are numbered in the order in which the structure lists them.", "Wavevectors q are in the reciprocal axes of the conventional cell.", "The remaining notes are on the crystal's structure and ground state.", "r²SCAN puts Cu's and Ag's filled d levels too high, so such a compound's gap is typically 0.6 to 1.1 eV too narrow, and can close."], "caution": "Some of these results are doubtful; see the notes after them.", "values": {"conductivity_W_per_m_K": 0.64, "conductivity_by_axis_W_per_m_K": {"a": 0.71, "b": 0.71, "c": 0.5}, "isotopically_pure_conductivity_W_per_m_K": 0.64, "conductivity_in_100_nm_grains_W_per_m_K": 0.49, "conductivity_by_axis_within_one_100_nm_grain_W_per_m_K": {"a": 0.56, "b": 0.56, "c": 0.35}, "frequency_below_which_heat_is_carried_in_100_nm_grains_cm-1": {"50%": 22, "90%": 53}, "percent_of_heat_by_the_lowest_three_branches_in_100_nm_grains": 85, "lattice_thermal_diffusivity_mm2_per_s": 0.37, "isochoric_heat_capacity_MJ_per_m3_K": 1.74, "heat_carriers": {"median_free_path_nm": 40, "median_speed_km_per_s": 1.6, "median_lifetime_ps": 17, "percent_of_heat_capacity_that_carries_half_the_heat": 0.22}, "frequency_below_which_heat_is_carried_cm-1": {"50%": 21, "90%": 38}, "percent_of_heat_by_frequency_cm-1": {"0 to 10": 6, "10 to 20": 36, "20 to 30": 42, "30 to 40": 6, "40 to 50": 1, "50 to 60": 3, "60 to 70": 1, "over 70": 4}, "percent_of_heat_by_branch": {"1": 35, "2": 25, "3": 29, "4": 1, "5": 0, "6": 1, "7 to 72": 9}, "modes_that_carry_the_most_heat": [{"branch": 3, "at": "q = (1/5, 0, 0)", "equivalent_wavevectors": 6, "frequency_cm-1": 21, "speed_km_per_s": 3.6, "lifetime_ps": 21, "percent_of_heat": 10.9}, {"branch": 3, "at": "q = (0, 1/5, 1/5)", "equivalent_wavevectors": 6, "frequency_cm-1": 27, "speed_km_per_s": 2.8, "lifetime_ps": 18, "percent_of_heat": 6.2}, {"branch": 1, "at": "q = (1/5, 0, 0)", "equivalent_wavevectors": 6, "frequency_cm-1": 9, "speed_km_per_s": 1.7, "lifetime_ps": 52, "percent_of_heat": 6.0}, {"branch": 3, "at": "q = (1/5, 0, 1/5)", "equivalent_wavevectors": 6, "frequency_cm-1": 28, "speed_km_per_s": 3.1, "lifetime_ps": 13, "percent_of_heat": 5.5}, {"branch": 3, "at": "q = (0, 0, 1/5)", "equivalent_wavevectors": 2, "frequency_cm-1": 17, "speed_km_per_s": 2.3, "lifetime_ps": 46, "percent_of_heat": 5.0}, {"branch": 2, "at": "q = (1/5, 0, 1/5)", "equivalent_wavevectors": 6, "frequency_cm-1": 15, "speed_km_per_s": 1.6, "lifetime_ps": 36, "percent_of_heat": 4.1}, {"branch": 2, "at": "q = (1/5, 0, 0)", "equivalent_wavevectors": 6, "frequency_cm-1": 11, "speed_km_per_s": 2.0, "lifetime_ps": 26, "percent_of_heat": 4.0}, {"branch": 1, "at": "q = (1/5, 0, 1/5)", "equivalent_wavevectors": 6, "frequency_cm-1": 12, "speed_km_per_s": 1.3, "lifetime_ps": 39, "percent_of_heat": 2.8}], "heat_capacity_weighted_anharmonic_linewidth_percent_of_frequency": 5.8, "cubic_forces_at_classical_thermal_displacements_percent_of_harmonic": 21, "four_phonon_percent_of_heat_carrying_phonons_scattering": 15, "tunnelling_percent_of_conductivity": 24}, "structure": {"cell": {"a": 13.924, "c": 9.473}, "sites": [["Ag", "18f", -0.0013, 0.4144, 0.1805], ["As", "18f", 0.0443, 0.8801, 0.7995], ["S", "18f", 0.0244, 0.5839, 0.329], ["S", "18f", 0.0424, 0.8811, 0.3161]], "relaxed_in": "r²SCAN", "starting_structure": "a measured one from the Crystallography Open Database"}, "ground_state": {"method": "r²SCAN", "program": "dft", "energy_above_hull_meV_per_atom": 0, "magnetic_order": "none"}, "notes_on_the_results": {"notes": ["The conductivity would be 15% higher without four-phonon scattering, and unchanged in the relaxation-time approximation.", "Our own correction for the longest sound waves, which phono3py's mesh samples poorly, gives 17% of the conductivity.", "The grains' walls are taken to scatter every phonon. The conductivity in grains includes 0.15 W/(m K) of tunnelling, which was calculated again with the walls' scattering added to the modes' widths. The values by axis within one grain include tunnelling.", "Tunnelling isn't calculated again for the mean values without four-phonon scattering and with one isotope of each element, but is held at 0.15 W/(m K).", "By the fitted force constants, the lowest optical mode at Γ is 34 cm⁻¹, with 74% of its kinetic energy on Ag, 15% on As and 11% on S; and the lowest mode of the waves that double the cell, at q = (1/2, 0, 1/2), is 24 cm⁻¹, with 52% of its kinetic energy on Ag, 25% on As and 23% on S (13% on S2). Under 40 cm⁻¹ the fit can be off by tens of cm⁻¹, and can hide a weak instability. A mode can be low because its atoms are heavy, so these shares needn't show which atom is held most loosely.", "At 300 K its phonons are strongly damped. Heat then also shifts their frequencies, which is left out, and can change the value by a third or more.", "A separate calculation of its harmonic spectrum, by frozen waves, found no imaginary mode at its own wavevectors."]}, "run_times": {"this_property": ["Drawing of randomly displaced supercells: 2 s on 4 vCPUs (Intel Xeon).", "r²SCAN single point, 62 runs: from 14 s (96 atoms, 2 k-points) to 2.3 min (120 atoms, 12 k-points) on 16 vCPUs, summing to 35 min.", "r²SCAN DFPT permittivity and Born charges with their ground state (24 atoms, 28 k-points, further k-points of its own for the field's response): 52 s on 16 vCPUs (AMD EPYC).", "phono3py and FourPhonon, phonon Boltzmann transport with three-phonon scattering and randomly sampled four-phonon processes, after a fit of force constants to given forces (24 atoms, 375 three-phonon q-points): 5.5 min on 16 vCPUs (AMD EPYC).", "Together these used 11 vCPU-hours."]}}